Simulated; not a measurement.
{"formula": "Na2TmSbSe4", "space_group": "P2/m", "property": "band gap", "method": {"name": "HSE06, without phonons or spin–orbit coupling, but for the values that name the coupling", "program": "our DFT code", "known_error": "In our tests on six semiconductors with 4f electrons in the core, HSE06's gap was narrower than the measured one, mostly an edge of absorption, by 0.35 eV on average and by up to 0.6."}, "notes": ["Real 4f levels can lie within the gap, and absorb light below it.", "Coordinates of k are in the reciprocal axes of the conventional cell.", "The remaining notes are on the crystal's structure and ground state.", "Tm is calculated as trivalent, with its 4f electrons held in the core, so their moment and levels are left out. Its PAW file is pslibrary's, regenerated with an added f projector that was set by agreement with VASP.", "Tm's empty 4f level may really lie below the conduction band, and narrow the gap.", "The ground state's values with spin–orbit coupling are our DFT code's without it, plus the changes that VASP finds in r²SCAN, since our DFT code can't add it with our PAW files that hold 4f electrons in the core."], "structure": {"cell": {"a": 7.116, "b": 4.072, "c": 7.259, "beta": 108.83}, "sites": [["Na", "1a", 0, 0, 0], ["Na", "1e", 0.5, 0.5, 0], ["Tm", "1f", 0, 0.5, 0.5], ["Sb", "1g", 0.5, 0, 0.5], ["Se", "2m", 0.2397, 0, 0.7298], ["Se", "2n", 0.2503, 0.5, 0.2665]], "relaxed_in": "r²SCAN+rVV10", "starting_structure": "a calculated one from the Alexandria database"}, "values": {"band_gap_eV": 1.75, "gap_type": "indirect", "valence_top_at": "zone-boundary point k = (0, 0.5, 0)", "conduction_bottom_at": "zone-boundary point k = (0, 0, 0.5)", "least_direct_gap_eV": 1.92, "least_direct_gap_at": "zone-boundary point k = (0.5, 0, 0)", "band_gap_with_spin_orbit_eV": 1.7, "least_direct_gap_with_spin_orbit_eV": 1.85}, "ground_state": {"method": "r²SCAN+rVV10", "program": "our DFT code", "energy_above_hull_meV_per_atom": 13, "band_gap_eV": 1.49, "band_gap_with_spin_orbit_eV": 1.44, "magnetic_order_without_4f_moments": "none"}, "notes_on_the_results": {"notes": ["The gap with spin–orbit coupling is HSE06's, less the 0.05 eV that the coupling takes from the gap in VASP's r²SCAN on this structure. That is only an estimate. The least direct gap with it is estimated in the same way. The coupling can't be added in our DFT code, since our PAW files with 4f electrons in the core are only scalar-relativistic."]}, "run_times": {"this_property": ["Our DFT code, HSE06 single point with band energies (8 atoms, 80 k-points, bands at 4 k-points): 2.5 min on 16 vCPUs (Intel Xeon)."]}}